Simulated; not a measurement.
{"formula": "ZnAl2Te3Se", "space_group": "P1", "property": "electronic permittivity and Born charges", "method": {"name": "HSE06 perturbation theory, with the ions held, on the structure from r²SCAN+rVV10", "program": "dft", "known_error": "In our tests of HSE06 on 19 crystals without moments, the electronic permittivity was typically 2% from the measured one, and at worst 35% too low."}, "notes": ["The indices and the reflectance, at normal incidence, hold well below the gap and above the vibrations, and the polarisability is by Clausius and Mossotti's relation. A single permittivity is a mean over directions, and the single index and the reflectance follow from the mean electronic permittivity. The principal indices are listed lowest first, and the birefringence is their spread.", "Tensors have x along a and y in the plane of a and b, and a Born tensor is that of the atom at its site's listed position, with a row for each direction of the field. An element's sites are numbered in the structure's order.", "The structure's stability wasn't tested in HSE06.", "The values leave out spin–orbit coupling.", "The remaining notes are on the crystal's structure and ground state.", "The gap in r²SCAN+rVV10 is typically 20 to 30% too narrow, by our tests.", "With spin–orbit coupling a gap in r²SCAN+rVV10 is usually too narrow, so it needn't be nearer the real one than the gap without."], "values": {"electronic_permittivity": 6.81, "refractive_index": 2.61, "principal_refractive_indices": [2.591, 2.607, 2.632], "birefringence": 0.04, "reflectance_below_the_gap": 0.199, "electronic_polarisability_Å3_per_formula_unit": 31.7, "electronic_permittivity_tensor": [[6.81, 0, -0.06], [0, 6.78, 0.08], [-0.06, 0.08, 6.85]], "born_charges_e": [{"site": "Zn", "mean": 2.08, "tensor": [[2.16, -0.28, 0], [0.28, 2.24, 0.02], [-0.04, -0.05, 1.86]]}, {"site": "Al1", "mean": 2.45, "tensor": [[2.24, -0.08, 0], [0.06, 2.23, -0.01], [-0.01, 0.01, 2.88]]}, {"site": "Al2", "mean": 2.46, "tensor": [[2.58, 0.46, -0.02], [-0.48, 2.48, 0.01], [0.08, 0.03, 2.31]]}, {"site": "Te1", "mean": -1.66, "tensor": [[-1.57, 0.43, 0.32], [0.45, -1.71, 0.51], [0.29, 0.37, -1.68]]}, {"site": "Te2", "mean": -1.63, "tensor": [[-1.54, 0.39, -0.47], [0.47, -1.71, -0.45], [-0.41, -0.38, -1.64]]}, {"site": "Te3", "mean": -1.61, "tensor": [[-1.72, -0.45, -0.35], [-0.4, -1.53, 0.26], [-0.41, 0.43, -1.58]]}, {"site": "Se", "mean": -2.09, "tensor": [[-2.14, -0.46, 0.52], [-0.4, -1.99, -0.35], [0.49, -0.41, -2.14]]}]}, "structure": {"cell": {"a": 5.896, "b": 5.9, "c": 7.099, "alpha": 114.45, "beta": 113.51, "gamma": 90.85}, "sites": [["Zn", "1a", 0, 0, 0], ["Al", "1a", 0.247, 0.719, 0.4838], ["Al", "1a", 0.4812, 0.4803, 0.0031], ["Te", "1a", 0.0933, 0.5858, 0.7297], ["Te", "1a", 0.6203, 0.1213, 0.7288], ["Te", "1a", 0.8624, 0.8787, 0.2656], ["Se", "1a", 0.3747, 0.3641, 0.2517]], "relaxed_in": "r²SCAN+rVV10", "starting_structure": "a calculated one from the Open Quantum Materials Database"}, "ground_state": {"method": "r²SCAN+rVV10", "program": "dft", "energy_above_hull_meV_per_atom": 13, "magnetic_order": "none"}, "run_times": {"this_property": ["HSE06 single point (7 atoms, 3×3×3 k-mesh): 29 s on 16 vCPUs (Intel Xeon).", "HSE06 DFPT permittivity and Born charges with their ground state (7 atoms, 3×3×3 k-mesh, further k-points of its own for the field's response): 6.7 min on 16 vCPUs (AMD EPYC).", "Together these used 1.9 vCPU-hours."]}}